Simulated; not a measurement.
{"formula": "SmAuSb2", "space_group": "P4/nmm", "property": "electric field gradients and quadrupole couplings", "method": {"name": "r²SCAN+rVV10", "program": "our DFT code", "known_error": "These runs use's own PAW data, which differ from the ground state's."}, "notes": ["The gradients are for atoms at rest. Vzz is the tensor's principal value of largest size. A coupling is the size of eQVzz/h, for the isotope's tabulated quadrupole moment Q (Stone, IAEA, INDC(NDS)-0833, 2021). A site's number counts its element's sites in the structure's order.", "Spin–orbit coupling is left out, which can move the gradients at and beside Au and Sb. In our tests it moved some heavy elements' by next to nothing, and Bi's in Bi₂Se₃ by over half.", "In our tests on five metals of lanthanides with 4f in the core, each relaxed in both codes, our DFT code's and VASP's gradients at atoms other than the lanthanide and Pt differed by up to a quarter, and small ones and their asymmetries by more.", "Any hyperfine field from the 4f moments of Sm is left out.", "The remaining notes are on the crystal's structure and ground state.", "Sm is calculated as trivalent, with its 4f electrons held in the core, so their moment and levels are left out. Its PAW file is pslibrary's, regenerated with an added f projector that was set by agreement with VASP.", "The ground state's values with spin–orbit coupling are our DFT code's without it, plus the changes that VASP finds in r²SCAN, since our DFT code can't add it with our PAW files that hold 4f electrons in the core."], "caution": "Some of these results are doubtful; see the notes after them.", "values": {"sites": {"Sm": {"Vzz_1e21_V_per_m2": null}, "Au": {"Vzz_1e21_V_per_m2": -1.27, "asymmetry": 0.0, "Vzz_axis": "along c", "isotope": "197Au", "quadrupole_coupling_size_MHz": 16.8, "highest_NQR_line_MHz": 8.4}, "Sb1": {"Vzz_1e21_V_per_m2": -36.8, "asymmetry": 0.0, "isotope": "121Sb", "quadrupole_coupling_size_MHz": 484, "highest_NQR_line_MHz": 145}, "Sb2": {"Vzz_1e21_V_per_m2": 15.3, "asymmetry": 0.0, "isotope": "121Sb", "quadrupole_coupling_size_MHz": 201, "highest_NQR_line_MHz": 60.2}}}, "structure": {"origin_choice": 2, "cell": {"a": 4.365, "c": 10.275}, "sites": [["Sm", "2c", 0.25, 0.25, 0.2568], ["Au", "2a", 0.75, 0.25, 0], ["Sb", "2b", 0.75, 0.25, 0.5], ["Sb", "2c", 0.25, 0.25, 0.8219]], "relaxed_in": "r²SCAN+rVV10", "starting_structure": "a calculated one from the Materials Project"}, "ground_state": {"method": "r²SCAN+rVV10", "program": "our DFT code", "energy_above_hull_meV_per_atom": 41, "magnetic_order_without_4f_moments": "none"}, "notes_on_the_results": {"notes": ["In 10²¹ V/m², Vzz comes out as +0.15 (asymmetry 0.00) at Sm. That isn't given as a value, since the 4f electrons are frozen as a round shell, which leaves out their own gradient.", "At Au, a coarser mesh of k-points changes the gradient by 7%.", "By Löwdin's projections in our DFT code, Au's d orbitals hold 9.70 electrons, and dxy + dx²−y² − (dxz + dyz)/2 − dz² is +0.04, with z along the axis of Vzz. These counts move charge from anions to cations, so they compare only between sites with like neighbours, and to about 0.03 electron. A positive imbalance makes Vzz more positive, but uneven p orbitals, which aren't counted, often outweigh it.", "The gradient at Au is less sure than the known error says. Those of linear gold(I) were 11 to 38% too small, and those of square-planar gold(III) up to 1.9 mm/s off, most of all where the measured one is near zero.", "At Sb1 and Sb2, a coarser mesh of k-points may change the gradient by up to a quarter, or by 0.04 × 10²¹ V/m² where it is small.", "The remaining notes are on the crystal's structure and ground state.", "Only estimates put some other structures of this formula higher, so one may still be lower. They rest on stored DFT results in VASP's r²SCAN, shifted by a fit to the scale of our DFT code's r²SCAN+rVV10. Only the shift depends on structures that a learned potential relaxed."]}, "run_times": {"this_property": ["Our DFT code, r²SCAN+rVV10 single point with electric field gradients (8 atoms, 2,028 k-points): 1.8 min on 4 vCPUs (Intel Xeon).", "Our DFT code, r²SCAN+rVV10 single point with electric field gradients on a coarser k-mesh as a check (8 atoms, 968 k-points): 42 s on 4 vCPUs (Intel Xeon).", "Our DFT code, r²SCAN+rVV10 single point (8 atoms, 432 k-points): 29 s on 4 vCPUs (AMD EPYC).", "Together these used 12 vCPU-minutes."]}}